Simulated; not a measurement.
{"series": "decomposition of an adsorbed fragment, as the crystal changes (reaction: CH₂* → CH* + H*; face: (001)-2×1; cover of the other sites: none; site: the two atoms of one dimer, bridged)", "what_changes": "the crystal", "about": "These values are gathered from the members' own records, and the series may have further members that aren't given here. A pair of members is compared in the methods that have both. The methods disagree on it if two put it in opposite orders, each by more than any stated margin, and it's otherwise too close to tell if one is within that margin. Signs are counted likewise. A percentage is null where the mean size is within the margin. Agreement between methods doesn't show that they're right.", "quantities": [{"quantity": "the barrier from the lowest earlier minimum on the surface to the saddle, in eV", "methods_and_checks": ["Plane-wave PAW DFT on slabs in the DFT code, with no zero-point terms. A learned potential proposed the structures, r²SCAN+rVV10 converged them, and any other method is a single point on those. This sort of step missed our check against measurements. Against a barrier that we estimated from the measured lifetime of SiH₃ on Si(001) and an assumed prefactor, with zero-point terms added and the lowest of our mechanisms, r²SCAN+rVV10 was 0.34 eV too low (36% of its size). On the same structures the error was 0.34 eV (37%) in HSE06-D3(BJ), 0.53 eV (56%) in rev-vdW-DF2, 0.40 eV (43%) in RPBE. RPBE has no dispersion term, so can put a state that dispersion binds, as it does a large adsorbed molecule, far too high. The methods' agreement is therefore also counted without it."], "members": [{"member": "Ge, bridging the two atoms of one dimer (Ge and Ge)", "note": "Its own record lists a doubt.", "r²SCAN+rVV10": 2.53, "HSE06-D3(BJ)": 2.74, "rev-vdW-DF2": 2.43, "RPBE": 2.49}, {"member": "Si, bridging the two atoms of one dimer (Si and Si)", "note": "Its own record lists a doubt.", "r²SCAN+rVV10": 2.14, "HSE06-D3(BJ)": 2.38, "rev-vdW-DF2": 2.03, "RPBE": 2.11}], "agreement": {"margin": 0.03, "all methods but RPBE": {"on_each_member's_sign": {"agree": 2, "disagree": 0}, "on_each_pair's_order": {"agree": 1, "disagree": 0}}, "all methods": {"on_each_member's_sign": {"agree": 2, "disagree": 0}, "on_each_pair's_order": {"agree": 1, "disagree": 0}}, "HSE06-D3(BJ) against r²SCAN+rVV10": {"on_each_member's_sign": {"agree": 2, "disagree": 0}, "on_each_pair's_order": {"agree": 1, "disagree": 0}, "mean_difference": 0.225, "mean_absolute_difference_as_percent_of_the_mean_size": 9.6, "mean_absolute_difference_in_changes_between_members_as_percent_of_their_mean_size": 7.7}, "rev-vdW-DF2 against r²SCAN+rVV10": {"on_each_member's_sign": {"agree": 2, "disagree": 0}, "on_each_pair's_order": {"agree": 1, "disagree": 0}, "mean_difference": -0.105, "mean_absolute_difference_as_percent_of_the_mean_size": 4.5, "mean_absolute_difference_in_changes_between_members_as_percent_of_their_mean_size": 2.6}, "RPBE against r²SCAN+rVV10": {"on_each_member's_sign": {"agree": 2, "disagree": 0}, "on_each_pair's_order": {"agree": 1, "disagree": 0}, "mean_difference": -0.035, "mean_absolute_difference_as_percent_of_the_mean_size": 1.5, "mean_absolute_difference_in_changes_between_members_as_percent_of_their_mean_size": 2.6}}}, {"quantity": "the largest rise on the whole way from the reactants to the products, any desorption included, in eV", "methods_and_checks": ["Plane-wave PAW DFT on slabs in the DFT code, with no zero-point terms. A learned potential proposed the structures, r²SCAN+rVV10 converged them, and any other method is a single point on those. This sort of step missed our check against measurements. Against a barrier that we estimated from the measured lifetime of SiH₃ on Si(001) and an assumed prefactor, with zero-point terms added and the lowest of our mechanisms, r²SCAN+rVV10 was 0.34 eV too low (36% of its size). On the same structures the error was 0.34 eV (37%) in HSE06-D3(BJ), 0.53 eV (56%) in rev-vdW-DF2, 0.40 eV (43%) in RPBE. RPBE has no dispersion term, so can put a state that dispersion binds, as it does a large adsorbed molecule, far too high. The methods' agreement is therefore also counted without it."], "members": [{"member": "Ge, bridging the two atoms of one dimer (Ge and Ge)", "note": "Its own record lists a doubt.", "r²SCAN+rVV10": 2.53, "HSE06-D3(BJ)": 2.74, "rev-vdW-DF2": 2.43, "RPBE": 2.49}, {"member": "Si, bridging the two atoms of one dimer (Si and Si)", "note": "Its own record lists a doubt.", "r²SCAN+rVV10": 2.14, "HSE06-D3(BJ)": 2.38, "rev-vdW-DF2": 2.03, "RPBE": 2.11}], "agreement": {"margin": 0.03, "all methods but RPBE": {"on_each_member's_sign": {"agree": 2, "disagree": 0}, "on_each_pair's_order": {"agree": 1, "disagree": 0}}, "all methods": {"on_each_member's_sign": {"agree": 2, "disagree": 0}, "on_each_pair's_order": {"agree": 1, "disagree": 0}}, "HSE06-D3(BJ) against r²SCAN+rVV10": {"on_each_member's_sign": {"agree": 2, "disagree": 0}, "on_each_pair's_order": {"agree": 1, "disagree": 0}, "mean_difference": 0.225, "mean_absolute_difference_as_percent_of_the_mean_size": 9.6, "mean_absolute_difference_in_changes_between_members_as_percent_of_their_mean_size": 7.7}, "rev-vdW-DF2 against r²SCAN+rVV10": {"on_each_member's_sign": {"agree": 2, "disagree": 0}, "on_each_pair's_order": {"agree": 1, "disagree": 0}, "mean_difference": -0.105, "mean_absolute_difference_as_percent_of_the_mean_size": 4.5, "mean_absolute_difference_in_changes_between_members_as_percent_of_their_mean_size": 2.6}, "RPBE against r²SCAN+rVV10": {"on_each_member's_sign": {"agree": 2, "disagree": 0}, "on_each_pair's_order": {"agree": 1, "disagree": 0}, "mean_difference": -0.035, "mean_absolute_difference_as_percent_of_the_mean_size": 1.5, "mean_absolute_difference_in_changes_between_members_as_percent_of_their_mean_size": 2.6}}}, {"quantity": "the reaction energy, in eV", "methods_and_checks": ["Plane-wave PAW DFT on slabs in the DFT code, with no zero-point terms. A learned potential proposed the structures, r²SCAN+rVV10 converged them, and any other method is a single point on those. This sort of step missed our check against measurements. Against a barrier that we estimated from the measured lifetime of SiH₃ on Si(001) and an assumed prefactor, with zero-point terms added and the lowest of our mechanisms, r²SCAN+rVV10 was 0.34 eV too low (36% of its size). On the same structures the error was 0.34 eV (37%) in HSE06-D3(BJ), 0.53 eV (56%) in rev-vdW-DF2, 0.40 eV (43%) in RPBE. RPBE has no dispersion term, so can put a state that dispersion binds, as it does a large adsorbed molecule, far too high. The methods' agreement is therefore also counted without it."], "members": [{"member": "Ge, bridging the two atoms of one dimer (Ge and Ge)", "note": "Its own record lists a doubt.", "r²SCAN+rVV10": 0.95, "HSE06-D3(BJ)": 1.09, "rev-vdW-DF2": 1.07, "RPBE": 1.16}, {"member": "Si, bridging the two atoms of one dimer (Si and Si)", "note": "Its own record lists a doubt.", "r²SCAN+rVV10": 0.6, "HSE06-D3(BJ)": 0.7, "rev-vdW-DF2": 0.54, "RPBE": 0.67}], "agreement": {"margin": 0.03, "all methods but RPBE": {"on_each_member's_sign": {"agree": 2, "disagree": 0}, "on_each_pair's_order": {"agree": 1, "disagree": 0}}, "all methods": {"on_each_member's_sign": {"agree": 2, "disagree": 0}, "on_each_pair's_order": {"agree": 1, "disagree": 0}}, "HSE06-D3(BJ) against r²SCAN+rVV10": {"on_each_member's_sign": {"agree": 2, "disagree": 0}, "on_each_pair's_order": {"agree": 1, "disagree": 0}, "mean_difference": 0.12, "mean_absolute_difference_as_percent_of_the_mean_size": 15.5, "mean_absolute_difference_in_changes_between_members_as_percent_of_their_mean_size": 11.4}, "rev-vdW-DF2 against r²SCAN+rVV10": {"on_each_member's_sign": {"agree": 2, "disagree": 0}, "on_each_pair's_order": {"agree": 1, "disagree": 0}, "mean_difference": 0.03, "mean_absolute_difference_as_percent_of_the_mean_size": 11.6, "mean_absolute_difference_in_changes_between_members_as_percent_of_their_mean_size": 51.4}, "RPBE against r²SCAN+rVV10": {"on_each_member's_sign": {"agree": 2, "disagree": 0}, "on_each_pair's_order": {"agree": 1, "disagree": 0}, "mean_difference": 0.14, "mean_absolute_difference_as_percent_of_the_mean_size": 18.1, "mean_absolute_difference_in_changes_between_members_as_percent_of_their_mean_size": 40.0}}}]}